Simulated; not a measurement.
{"formula": "PdAg2Al6", "space_group": "Immm", "property": "plasma frequency and Fermi velocity", "method": {"name": "r²SCAN", "program": "The DFT code and BoltzTraP2 26.3.1", "known_error": "In our tests on 28 metals, its plasma frequencies missed the measured ones by 13% in the median and were mostly too high, most of all in the magnets Fe and FeSn, at 1.7 and 2.6 times the measured."}, "notes": ["BoltzTraP2 interpolated the bands from 12926 irreducible k-points. The sums over the Fermi surface are at 300 K, without spin–orbit coupling. The plasma frequency is Drude's, unscreened. All electrons are taken to have one mean free path λ, which isn't calculated. Correlations that make electrons heavier are left out."], "structure": {"cell": {"a": 4.235, "b": 6.024, "c": 12.706}, "sites": [["Pd", "2a", 0, 0, 0], ["Ag", "4i", 0, 0, 0.3339], ["Al", "4h", 0, 0.2617, 0.5], ["Al", "8l", 0, 0.2444, 0.1628]], "relaxed_in": "r²SCAN", "starting_structure": "a calculated one from the Alexandria database"}, "values": {"plasma_frequency_eV": 7.77, "rms_fermi_velocity_1e5_m_per_s": 11.5, "resistivity_times_mean_free_path_1e-16_ohm_m2": 9.74, "lowest_plasma_frequency_eV": 7.57, "highest_plasma_frequency_eV": 7.99, "resistivity_times_mean_free_path_along_best_axis_1e-16_ohm_m2": 9.18, "resistivity_times_mean_free_path_along_worst_axis_1e-16_ohm_m2": 10.2}, "ground_state": {"method": "r²SCAN", "program": "dft", "energy_above_hull_meV_per_atom": 15, "magnetic_order": "none"}, "notes_on_the_results": {"notes": ["The plasma frequency is 7.99 eV along a, 7.75 along c and 7.57 along b, with a root mean square of 7.77. On their own k-mesh, these sums have 0.31 states per eV and atom at the Fermi level.", "The resistivity times λ is 9.18 × 10⁻¹⁶ Ω m² along a, 9.90 along c and 10.2 along b, with a harmonic mean of 9.74."]}, "run_times": {"this_property": ["r²SCAN single point with band energies (9 atoms, 243 k-points, bands at 93 k-points): 16 s on 4 vCPUs (AMD EPYC).", "r²SCAN single point with band energies, 20 runs (9 atoms, 243 k-points): from 7 s (bands at 210 k-points) to 19 s (bands at 1,436 k-points) on 16 vCPUs, summing to 4.7 min.", "BoltzTraP2, band interpolation and Boltzmann transport, 4 runs (9 atoms, 7 bands): from 14 s (93 irreducible k-points) to 22 s (1,455 irreducible k-points) on 4 vCPUs (AMD EPYC), summing to 65 s.", "BoltzTraP2, band interpolation and Boltzmann transport, 2 runs (9 atoms, 7 bands): 63 s (4,232 irreducible k-points) and 10 min (12,926 irreducible k-points) on 32 vCPUs (Intel Xeon).", "Together these used 7.3 vCPU-hours."]}}